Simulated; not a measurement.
{"material": "amorphous Al₀.₈Ge₀.₂O₁.₁₆N₀.₂₉ on GaN", "family": "amorphous insulators on GaN and silicon carbide", "design": {"channel": "GaN", "host": "Al", "guest": "Ge", "share": 0.2, "nitrogen": 0.2}, "what": "one cell of amorphous Al₀.₈Ge₀.₂O₁.₁₆N₀.₂₉", "formula": "Al41Ge10N15O59", "method": "Quenched from the melt with the learned potential PET-MAD, which also gave the vibrations, and relaxed with its cell in r²SCAN (our DFT code). The gap with vibrations is from one snapshot, so its difference from the gap at rest is noisy. A gap is at Γ. It passes over one filled level for every 20 anions, and up to as many empty ones that are spread over fewer than ten atoms. The optical permittivity is from r²SCAN in VASP.", "check_against_measurements": {"summary": "Barriers for holes were compared with 18 photoemission values from three groups, mostly of simple oxides on GaN. A change of insulator within one group's values was 0.63 eV off, against 1.03 eV for predicting no change, but among the metal oxides alone it was hardly better than predicting no change. Barriers for electrons failed the same check (1.6 eV off, no better than no change), and oxynitrides, the interface's own dipole and the other properties are unchecked.", "properties": {"barrier for holes": {"bar": "missed, with an error in a change of 0.63 eV, where 0.5 was allowed and predicting no change gives 1.03", "least_change_taken_as_resolved": "0.65 eV"}}, "failed": {"barrier for electrons": "an error in a change of 1.63 eV, against a bar of 0.50 and 1.60 for predicting no change"}}, "known_limit": "Against 12 measured cases on GaN and SiC, ten of this method's conduction edges were within about 0.8 eV, as often high as low. MgO's was about 3 eV too low, and that of an oxide of Al and Ti 1.5 eV too high. So a change in the barrier for electrons between insulators was no better than predicting none.", "caveats": ["By our own rule, a cell is partly crystallised if its cations' strongest Bragg peak is over half a perfect crystal's. Glassy ones have 0.15 to 0.4 of it, and some lie between.", "The hybrid's gaps of these glasses can miss those of real films by about 2 eV either way. Silica's is 9.9 eV against a measured 8.9 (Afanas'ev and Stesmans, 2000), and MgO's barriers on GaN are 2.3 eV for holes and 0.1 for electrons, against a measured 1.2 and 2.8 (Supardan and colleagues, 2019)."], "quench_ps": 14.1, "partly_crystallised": false, "gap_ev": {"r2scan": 3.401, "hse06": 4.369, "dielectric_dependent_pbe0": 6.051, "dielectric_dependent_pbe0_with_vibrations": 5.827}, "cations": {"Al": {"anions_around": 4.244, "median_bond_angstrom": 1.817}, "Ge": {"anions_around": 4.1, "median_bond_angstrom": 1.807}}, "largest_force_left_ev_angstrom": 0.041, "structure_from_learned_potential": {"lattice_angstrom": [[11.79, 0.0, 0.0], [0.0, 11.79, 0.0], [0.0, 0.0, 11.79]], "sites_fractional": [["O", 0.8636, 0.5174, 0.5854], ["O", 0.276, 0.436, 0.4436], ["Ge", 0.2359, 0.9552, 0.1925], ["O", 0.4137, 0.2467, 0.6013], ["Al", 0.2702, 0.2202, 0.6238], ["O", 0.2763, 0.0932, 0.6984], ["O", 0.72, 0.0835, 0.6824], ["Al", 0.2361, 0.9449, 0.6429], ["Al", 0.0197, 0.2406, 0.5579], ["O", 0.2086, 0.6438, 0.0012], ["O", 0.8761, 0.1935, 0.5352], ["O", 0.1257, 0.7381, 0.3794], ["Al", 0.517, 0.42, 0.0966], ["Al", 0.2237, 0.4907, 0.5744], ["O", 0.5575, 0.2759, 0.0626], ["Al", 0.7138, 0.7722, 0.851], ["O", 0.5611, 0.7806, 0.8391], ["Ge", 0.8776, 0.5492, 0.7335], ["O", 0.6516, 0.8608, 0.6418], ["Al", 0.1705, 0.3277, 0.4207], ["O", 0.8288, 0.2608, 0.7706], ["O", 0.0298, 0.9892, 0.469], ["O", 0.8695, 0.5054, 0.0731], ["Al", 0.7578, 0.5311, 0.97], ["N", 0.6404, 0.1706, 0.8906], ["O", 0.1071, 0.5699, 0.5203], ["Al", 0.158, 0.3596, 0.9751], ["O", 0.7995, 0.482, 0.8408], ["N", 0.4845, 0.6868, 0.0709], ["O", 0.3234, 0.045, 0.121], ["O", 0.4792, 0.4777, 0.6255], ["Al", 0.4233, 0.6042, 0.6774], ["Al", 0.7297, 0.9712, 0.5839], ["O", 0.7261, 0.0239, 0.4515], ["O", 0.7565, 0.24, 0.3211], ["O", 0.0903, 0.8327, 0.8877], ["Al", 0.8508, 0.1954, 0.1929], ["Al", 0.3056, 0.4605, 0.2937], ["O", 0.8634, 0.9085, 0.6224], ["N", 0.1398, 0.04, 0.281], ["Al", 0.3802, 0.0331, 0.7899], ["O", 0.4976, 0.7198, 0.6281], ["Al", 0.0733, 0.9761, 0.8489], ["Ge", 0.1802, 0.0522, 0.4306], ["N", 0.1587, 0.8416, 0.1225], ["O", 0.6977, 0.4702, 0.3535], ["Al", 0.272, 0.1162, 0.0033], ["N", 0.2535, 0.5934, 0.223], ["Al", 0.3719, 0.4634, 0.8802], ["O", 0.3378, 0.8246, 0.9306], ["Al", 0.9507, 0.3743, 0.05], ["O", 0.526, 0.9976, 0.7683], ["Al", 0.5094, 0.8522, 0.71], ["Al", 0.9722, 0.5128, 0.4827], ["O", 0.4785, 0.3637, 0.8479], ["O", 0.7989, 0.3042, 0.0798], ["O", 0.3585, 0.8956, 0.7173], ["O", 0.3236, 0.7261, 0.437], ["O", 0.8987, 0.0899, 0.2941], ["N", 0.1634, 0.1937, 0.4993], ["O", 0.7404, 0.9295, 0.8832], ["Al", 0.3804, 0.5892, 0.1247], ["Al", 0.9561, 0.2092, 0.8275], ["O", 0.5177, 0.8724, 0.4508], ["O", 0.7806, 0.0976, 0.0804], ["O", 0.7329, 0.7252, 0.4884], ["Al", 0.197, 0.7024, 0.5228], ["Ge", 0.872, 0.6007, 0.1961], ["O", 0.2836, 0.6119, 0.6271], ["N", 0.9053, 0.5939, 0.3544], ["O", 0.0833, 0.982, 0.6985], ["Al", 0.5772, 0.7511, 0.5028], ["Ge", 0.4974, 0.2315, 0.9089], ["O", 0.5262, 0.3651, 0.4217], ["Al", 0.4478, 0.7244, 0.9255], ["Al", 0.0045, 0.8213, 0.1356], ["Al", 0.377, 0.8722, 0.4227], ["N", 0.3862, 0.138, 0.9041], ["O", 0.6354, 0.5, 0.0522], ["O", 0.2296, 0.4128, 0.8584], ["O", 0.4122, 0.5996, 0.8294], ["Ge", 0.7647, 0.2242, 0.6476], ["O", 0.3863, 0.4646, 0.029], ["N", 0.0967, 0.4361, 0.0966], ["Al", 0.1339, 0.5836, 0.1158], ["Al", 0.6801, 0.335, 0.4099], ["O", 0.9825, 0.2622, 0.1664], ["Al", 0.2512, 0.7293, 0.301], ["Al", 0.8456, 0.993, 0.9776], ["O", 0.725, 0.6806, 0.9715], ["N", 0.2881, 0.976, 0.4951], ["O", 0.9569, 0.8481, 0.2806], ["Ge", 0.5157, 0.3459, 0.5753], ["O", 0.5725, 0.6338, 0.4042], ["N", 0.0188, 0.3205, 0.9136], ["N", 0.8139, 0.6959, 0.7428], ["O", 0.0032, 0.6678, 0.1447], ["N", 0.7349, 0.6636, 0.2146], ["O", 0.0208, 0.5088, 0.7474], ["O", 0.2122, 0.2453, 0.0568], ["O", 0.9418, 0.0648, 0.8802], ["Al", 0.6579, 0.0379, 0.813], ["Al", 0.8111, 0.128, 0.4085], ["Al", 0.7319, 0.6214, 0.3693], ["O", 0.2154, 0.3312, 0.2802], ["Al", 0.9802, 0.7334, 0.3782], ["N", 0.4529, 0.4758, 0.2321], ["O", 0.0282, 0.3671, 0.4657], ["O", 0.912, 0.8952, 0.0555], ["O", 0.3239, 0.8628, 0.2774], ["N", 0.6669, 0.3008, 0.5639], ["O", 0.1762, 0.0459, 0.9213], ["O", 0.2052, 0.3647, 0.6498], ["Al", 0.1273, 0.2977, 0.169], ["Al", 0.0183, 0.8936, 0.5911], ["O", 0.0393, 0.2485, 0.7046], ["Ge", 0.8221, 0.7598, 0.6054], ["Al", 0.0965, 0.3839, 0.7695], ["Al", 0.6316, 0.6566, 0.0958], ["Al", 0.5448, 0.4999, 0.3521], ["Al", 0.9988, 0.9851, 0.3205], ["Ge", 0.2019, 0.7939, 0.9774], ["Ge", 0.6967, 0.2147, 0.0211], ["O", 0.1529, 0.8187, 0.6011], ["O", 0.9544, 0.7563, 0.5252]]}, "structure_after_r2scan": {"lattice_angstrom": [[11.552, 0.173, 0.183], [0.173, 11.902, -0.098], [0.183, -0.098, 11.871]], "sites_fractional": [["O", 0.8633, 0.5202, 0.5866], ["O", 0.2779, 0.4371, 0.4414], ["Ge", 0.2385, 0.9468, 0.1866], ["O", 0.4167, 0.2441, 0.5955], ["Al", 0.2711, 0.2201, 0.6195], ["O", 0.2744, 0.0955, 0.691], ["O", 0.7025, 0.087, 0.6826], ["Al", 0.2372, 0.948, 0.6351], ["Al", 0.0194, 0.2444, 0.557], ["O", 0.2016, 0.6414, 0.9946], ["O", 0.8766, 0.1927, 0.5357], ["O", 0.124, 0.7385, 0.3796], ["Al", 0.5229, 0.4213, 0.0978], ["Al", 0.2242, 0.4929, 0.5754], ["O", 0.5577, 0.278, 0.0651], ["Al", 0.7188, 0.7734, 0.8595], ["O", 0.565, 0.7773, 0.8422], ["Ge", 0.8793, 0.5553, 0.7315], ["O", 0.6435, 0.8657, 0.6392], ["Al", 0.1752, 0.3285, 0.42], ["O", 0.8257, 0.2508, 0.7736], ["O", 0.0289, 0.9926, 0.4681], ["O", 0.8725, 0.5053, 0.0722], ["Al", 0.7624, 0.5336, 0.9693], ["N", 0.6427, 0.165, 0.8962], ["O", 0.1063, 0.572, 0.5183], ["Al", 0.1621, 0.3502, 0.9728], ["O", 0.7986, 0.4874, 0.8364], ["N", 0.4828, 0.6883, 0.0734], ["O", 0.3285, 0.031, 0.111], ["O", 0.4643, 0.4756, 0.631], ["Al", 0.4176, 0.6077, 0.6813], ["Al", 0.7188, 0.9766, 0.5821], ["O", 0.7234, 0.0306, 0.4528], ["O", 0.7583, 0.2418, 0.3241], ["O", 0.0876, 0.8347, 0.8839], ["Al", 0.8513, 0.1958, 0.195], ["Al", 0.3058, 0.4612, 0.2921], ["O", 0.8559, 0.9156, 0.6233], ["N", 0.1436, 0.0356, 0.2792], ["Al", 0.3582, 0.0345, 0.8007], ["O", 0.4941, 0.7211, 0.6345], ["Al", 0.0829, 0.9752, 0.8439], ["Ge", 0.1827, 0.053, 0.4262], ["N", 0.1531, 0.8439, 0.1155], ["O", 0.7041, 0.4702, 0.3559], ["Al", 0.2771, 0.1107, 0.0023], ["N", 0.25, 0.5908, 0.2195], ["Al", 0.3766, 0.4634, 0.8812], ["O", 0.3368, 0.8182, 0.9277], ["Al", 0.951, 0.3714, 0.0517], ["O", 0.5144, 0.992, 0.7884], ["Al", 0.5039, 0.8524, 0.7206], ["Al", 0.9723, 0.5148, 0.4808], ["O", 0.492, 0.3669, 0.8474], ["O", 0.8008, 0.3027, 0.0787], ["O", 0.3514, 0.8978, 0.7177], ["O", 0.3252, 0.7219, 0.4328], ["O", 0.9004, 0.0886, 0.2915], ["N", 0.1668, 0.195, 0.4942], ["O", 0.7438, 0.9298, 0.8835], ["Al", 0.3838, 0.5883, 0.1264], ["Al", 0.959, 0.2086, 0.8264], ["O", 0.5203, 0.8641, 0.4408], ["O", 0.7835, 0.0988, 0.083], ["O", 0.7311, 0.7221, 0.4942], ["Al", 0.1947, 0.7025, 0.5213], ["Ge", 0.8719, 0.5994, 0.1973], ["O", 0.2783, 0.616, 0.6271], ["N", 0.9074, 0.595, 0.3539], ["O", 0.0806, 0.9862, 0.696], ["Al", 0.573, 0.7493, 0.5073], ["Ge", 0.5001, 0.2355, 0.9075], ["O", 0.5286, 0.3697, 0.4251], ["Al", 0.4508, 0.7201, 0.9282], ["Al", 0.9978, 0.8198, 0.1373], ["Al", 0.3779, 0.8655, 0.4142], ["N", 0.3797, 0.1565, 0.8989], ["O", 0.6397, 0.5027, 0.0538], ["O", 0.2348, 0.4088, 0.8588], ["O", 0.4125, 0.5991, 0.8322], ["Ge", 0.7604, 0.2218, 0.6512], ["O", 0.3908, 0.4658, 0.0298], ["N", 0.0998, 0.4324, 0.0945], ["Al", 0.1338, 0.5796, 0.1105], ["Al", 0.6854, 0.3399, 0.4158], ["O", 0.9812, 0.2671, 0.1725], ["Al", 0.2517, 0.7237, 0.3007], ["Al", 0.8479, 0.9922, 0.9783], ["O", 0.7296, 0.6825, 0.9774], ["N", 0.2905, 0.9737, 0.4879], ["O", 0.9534, 0.8487, 0.2836], ["Ge", 0.5136, 0.3477, 0.5771], ["O", 0.5703, 0.6297, 0.4126], ["N", 0.021, 0.3191, 0.9116], ["N", 0.8172, 0.703, 0.7441], ["O", 0.0014, 0.6678, 0.1435], ["N", 0.7315, 0.663, 0.2205], ["O", 0.0246, 0.5111, 0.7468], ["O", 0.2039, 0.233, 0.0571], ["O", 0.9534, 0.0662, 0.8884], ["Al", 0.6514, 0.0335, 0.8171], ["Al", 0.8121, 0.1296, 0.4091], ["Al", 0.7317, 0.6205, 0.374], ["O", 0.2185, 0.3333, 0.2782], ["Al", 0.9763, 0.735, 0.3791], ["N", 0.4569, 0.4785, 0.2331], ["O", 0.0281, 0.3688, 0.4657], ["O", 0.9038, 0.8912, 0.058], ["O", 0.3245, 0.8529, 0.2706], ["N", 0.6692, 0.307, 0.5688], ["O", 0.2098, 0.0289, 0.8984], ["O", 0.2064, 0.3664, 0.6464], ["Al", 0.1274, 0.3003, 0.171], ["Al", 0.0149, 0.8992, 0.5889], ["O", 0.0404, 0.2511, 0.7022], ["Ge", 0.816, 0.7677, 0.609], ["Al", 0.0976, 0.3839, 0.7709], ["Al", 0.6319, 0.6586, 0.1013], ["Al", 0.5465, 0.4998, 0.3537], ["Al", 0.0005, 0.9829, 0.3213], ["Ge", 0.1975, 0.789, 0.9721], ["Ge", 0.699, 0.2132, 0.0225], ["O", 0.1523, 0.8233, 0.596], ["O", 0.9512, 0.7626, 0.525]]}, "run_times": ["r²SCAN and HSE06 on the channel's crystal in our DFT code (4 atoms): 11 s on 16 vCPUs (Intel Xeon).", "melt, quench and vibrations of the glass with PET-MAD, 6 runs (125 atoms): 2,098 to 2,444 s each on 4 vCPUs (AMD EPYC).", "r²SCAN relaxation of the glass in our DFT code, 6 runs (125 atoms): 81 to 798 s each on 16 vCPUs (AMD EPYC, Intel Xeon).", "levels of the glass in our DFT code, once with HSE06 and twice with dielectric-dependent PBE0, 6 runs (125 atoms): 201 to 594 s each on 16 vCPUs (AMD EPYC, Intel Xeon).", "melt and quench of the insulator on the channel with PET-MAD, 10 runs (311 atoms): 897 to 3,128 s each on 16 vCPUs (AMD EPYC, Intel Xeon).", "r²SCAN relaxation of the stack in our DFT code, 10 runs (401 atoms): 257 to 1,066 s each on 16 vCPUs (AMD EPYC, Intel Xeon)."]}